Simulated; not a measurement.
{"formula": "CaYMn2O6", "space_group": "Pmn2_1", "property": "band gap", "method": {"name": "HSE06, without phonons or spin–orbit coupling", "program": "dft", "known_error": "In our tests HSE06 and r²SCAN disagreed on which magnets are half-metals, as on Co₂MnSi and Co₂FeSi, and we have no test of one spin's gap against measurement."}, "notes": ["HSE06 exaggerates a metal's splitting of the spins, and can make a half-metal of one that really has no such gap, or no moments.", "The calculation keeps the crystal's symmetry, so it could miss a gap that needs orbitals or charges to order, or atoms to pair.", "The remaining notes are on the crystal's structure and ground state.", "r²SCAN+U can choose the wrong magnetic order, or give one to a crystal that really has none."], "caution": "The crystal's structure or ground state is in some doubt; see the notes after the results.", "structure": {"cell": {"a": 7.469, "b": 5.467, "c": 5.291}, "sites": [["Ca", "2a", 0, 0.1993, 0], ["Y", "2a", 0, 0.6884, 0.4744], ["Mn", "4b", 0.2501, 0.2459, 0.4887], ["O", "2a", 0, 0.2776, 0.5707], ["O", "2a", 0, 0.7734, 0.8933], ["O", "4b", 0.2023, 0.9498, 0.2901], ["O", "4b", 0.2062, 0.4605, 0.1988]], "relaxed_in": "r²SCAN+U (U = 1.7 eV on Mn)", "starting_structure": "a calculated one from the Materials Project"}, "values": {"band_gap_eV": 0.0, "gap_of_one_spin_eV": 4.61, "sizes_of_the_largest_moments_within_atomic_spheres_μB": {"Mn": 3.12}}, "ground_state": {"method": "r²SCAN+U", "program": "dft", "energy_above_hull_meV_per_atom": 0, "band_gap_eV": 0.0, "magnetic_order": "ferromagnetic"}, "notes_on_the_results": {"notes": ["It is a half-metal in HSE06: the minority spin has a gap of 4.61 eV, with the Fermi level about 2.5 eV above the gap's lower edge.", "In r²SCAN+U it is a half-metal too.", "The remaining notes are on the crystal's structure and ground state.", "The crystal comes out as a metal with its U, which suits insulators: a U favours moments, and an order of charges or orbitals that would open a gap can be missed."]}, "run_times": {"this_property": ["HSE06 single point with band energies, 2 runs (20 atoms, 90 k-points, bands at 8 k-points, spin-polarised): 84 to 91 s each on 16 vCPUs (AMD EPYC).", "PBEsol+U single point, 6 runs (20 atoms, 18 k-points, spin-polarised): 14 to 29 s each on 4 vCPUs (Intel Xeon), summing to 2.2 min.", "PBEsol+U search for the lowest filling of the orbitals (20 atoms, 18 k-points, spin-polarised, light settings): 3.8 min on 4 vCPUs (Intel Xeon).", "Together these used 71 vCPU-minutes."]}}